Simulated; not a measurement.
{"material": "monolayer HfS₂ on Bi(01-12)", "family": "contacts to monolayer semiconductors", "design": {"channel": "HfS2", "contact": "Bi", "face": "(01-12)"}, "system": "monolayer HfS₂ on Bi(01-12)", "channel": "HfS₂", "contact": "Bi", "contact_structure": "arsenic type", "contact_face": "(01-12)", "method": "One unstrained sheet on a slab of the contact, relaxed in r²SCAN+rVV10 by our DFT code, with 0.1 eV of Gaussian smearing, from a structure that the learned potential PET-MAD had chosen and relaxed. The Fermi level and the electrostatic potential are from r²SCAN+rVV10 single points in our DFT code. The work of separation is from r²SCAN+rVV10 single points on the whole and its two parts, in our DFT code. The free sheet's HSE06 band edges, from our DFT code, with corrections for spin–orbit coupling and the k-mesh from r²SCAN+rVV10 in VASP 6.6.1 (our patched build), are placed by the electrostatic potential at the sheet's innermost atoms. The values are the cells' weighted mean. The sheet can shift the work function even of this contact's underside, so that is taken from a single point on each bare slab, with the contact's atoms left in place, in r²SCAN+rVV10 in our DFT code. The change in the vacuum level is counted from that bare underside too, so it includes any change that the sheet makes by moving the contact's top atoms.", "check_against_measurements": {"summary": "Against published spectra of 18 monolayers on clean conductors (such as those of Bruix et al.), hole barriers were 0.20 eV off (root mean square, and 0.64 at worst), and the change from one channel to another 0.13 eV off, while three monolayer transistors' electron barriers (Xing et al. and Liu et al.) were 0.16 to 0.63 eV under the calculated ones. The change from one contact to another is much less sure: in those spectra it was 0.23 eV off, no better than predicting no change (0.20), and in devices, mostly of thicker flakes that were calculated as one sheet, it was 0.34 eV off against 0.42, a gain that rests on one laboratory's series, with only 5 of 14 large calculated changes measured at half their size or more. One more measured contact gave no result, as its relaxation didn't settle. A later comparison, with one spectrum each of MoSSe, WSSe, PtTe₂, phosphorene, arsenene and PbI₂ (such as that of Sakano et al.), was worse: their hole barriers were 0.38 eV off (0.73 for phosphorene), and a change of channel 0.41 eV, against 0.73 for predicting none. Beyond those, only the dichalcogenides of Mo and W, PtSe₂, InSe and GaSe were compared. The other properties, the metallic compounds and most of the other contacts weren't.", "properties": {"electron barrier": {"bar": "missed, with an error of 0.23 eV in a change of contact in spectra, against 0.20 for predicting no change, though it met the bar in devices and, over all the spectra, for a change of channel", "least_change_taken_as_resolved": "0.45 eV"}, "hole barrier": {"bar": "missed, with an error of 0.23 eV in a change of contact in spectra, against 0.20 for predicting no change, though it met the bar in devices and, over all the spectra, for a change of channel", "least_change_taken_as_resolved": "0.45 eV"}}, "failed": {"a barrier's change between two contacts, against spectra": "an error in a change of 0.23 eV, against a bar of 0.40 and 0.20 for predicting no change, though it beat that against devices"}}, "limits": "This is an ideal, clean and static contact to an undoped sheet, unlike a metal that is evaporated straight onto one. The free sheet's edges are moved rigidly, which leaves out the contact's screening of the gap and the mixing of their states. Barriers read from transistors can be far lower. Only pure Fe, Co and Ni have spin, and no charge density wave is looked for, though a contact's free top layer can relax into one. A thin slab's work function and the change in its vacuum level swing with its thickness, and the sheet can settle differently on each slab. Here the two slabs' changes are 0.24 eV apart (5.9% of the work function).", "definitions": "The electron barrier is the sheet's conduction edge less the Fermi level, and the hole barrier the Fermi level less its valence edge. The spacing is between the two facing planes of atoms. The work of separation parts the two without letting either relax.", "free_sheet": {"structure": "1T", "lattice_A": [3.633, 3.633], "ionisation_energy_eV": 6.946, "electron_affinity_eV": 4.893}, "values": {"electron_barrier_eV": 0.264, "hole_barrier_eV": 1.789, "work_function_of_slab_underside_eV": 4.082, "vacuum_level_change_on_adding_sheet_eV": 1.036, "rigid_work_of_separation_J_per_m2": 0.344, "spacing_between_outer_planes_A": 3.246}, "cells": [{"contact_thickness": "6 planes", "contact_strains": [0.0049, -0.0142], "area_A2": 171.48, "weight": 0.5, "values": {"electron_barrier_eV": 0.306, "hole_barrier_eV": 1.747, "work_function_of_slab_underside_eV": 4.243, "vacuum_level_change_on_adding_sheet_eV": 0.915, "rigid_work_of_separation_J_per_m2": 0.344, "spacing_between_outer_planes_A": 3.311}, "largest_force_eV_per_A": 0.009, "structure_from_learned_potential": {"cell_A": [[-3.633, 12.586, 0.0], [-12.716, -3.146, 0.0], [0.0, 0.0, 26.713]], "symbols": ["Hf", "S", "S", "Hf", "S", "S", "Hf", "S", "S", "Hf", "S", "S", "Hf", "S", "S", "Hf", "S", "S", "Hf", "S", "S", "Hf", "S", "S", "Hf", "S", "S", "Hf", "S", "S", "Hf", "S", "S", "Hf", "S", "S", "Hf", "S", "S", "Hf", "S", "S", "Hf", "S", "S", "Bi", "Bi", "Bi", "Bi", "Bi", "Bi", "Bi", "Bi", "Bi", "Bi", "Bi", "Bi", "Bi", "Bi", "Bi", "Bi", "Bi", "Bi", "Bi", "Bi", "Bi", "Bi", "Bi", "Bi", "Bi", "Bi", "Bi", "Bi", "Bi", "Bi", "Bi", "Bi", "Bi", "Bi", "Bi", "Bi", "Bi", "Bi", "Bi", "Bi", "Bi", "Bi", "Bi", "Bi", "Bi", "Bi", "Bi", "Bi"], "positions_A": [[-18.176, 7.342, 18.29], [-18.183, 9.445, 19.706], [-16.361, 8.386, 16.844], [-19.993, 10.496, 18.273], [-19.986, 12.587, 19.7], [-18.176, 11.53, 16.812], [-21.81, 13.633, 18.287], [-21.81, 15.731, 19.711], [-20.007, 14.684, 16.816], [-14.546, 7.338, 18.29], [-14.543, 9.443, 19.708], [-12.734, 8.386, 16.829], [-16.363, 10.49, 18.285], [-16.365, 12.595, 19.694], [-14.547, 11.525, 16.827], [-18.181, 13.638, 18.257], [-18.176, 15.727, 19.695], [-16.36, 14.682, 16.804], [-19.994, 16.778, 18.279], [-19.996, 18.875, 19.713], [-18.186, 17.837, 16.818], [-10.92, 7.333, 18.275], [-10.905, 9.436, 19.694], [-9.096, 8.38, 16.817], [-12.726, 10.483, 18.279], [-12.731, 12.586, 19.694], [-10.916, 11.536, 16.819], [-14.549, 13.635, 18.265], [-14.556, 15.728, 19.696], [-12.721, 14.688, 16.827], [-16.369, 16.778, 18.261], [-16.36, 18.869, 19.703], [-14.542, 17.826, 16.816], [-7.279, 7.336, 18.289], [-7.288, 9.442, 19.701], [-5.466, 8.39, 16.845], [-9.097, 10.487, 18.264], [-9.09, 12.58, 19.694], [-7.273, 11.537, 16.817], [-10.908, 13.632, 18.279], [-10.913, 15.727, 19.708], [-9.097, 14.684, 16.826], [-12.733, 16.778, 18.287], [-12.736, 18.879, 19.706], [-10.912, 17.825, 16.844], [-6.23, 8.869, 13.46], [-2.13, 6.496, 13.468], [-12.588, 7.283, 13.475], [-8.495, 4.936, 13.45], [-4.41, 2.577, 13.475], [-0.326, 0.207, 13.449], [-10.78, 1.004, 13.432], [-6.68, -1.362, 13.473], [-10.19, -1.96, 13.578], [-9.727, 8.256, 13.582], [-3.82, -0.392, 13.583], [-3.363, 9.823, 13.543], [-11.994, 4.325, 13.57], [-7.922, 1.969, 13.577], [-5.629, 5.902, 13.539], [-1.554, 3.533, 13.572], [-2.947, 9.568, 10.414], [-11.576, 4.061, 10.414], [-9.306, 7.995, 10.414], [-5.218, 5.635, 10.414], [-1.131, 3.275, 10.414], [-9.76, -2.231, 10.414], [-7.489, 1.702, 10.414], [-3.402, -0.658, 10.414], [-6.862, -1.282, 10.292], [-6.408, 8.944, 10.292], [-0.504, 0.291, 10.292], [-12.766, 7.371, 10.292], [-8.679, 5.011, 10.292], [-4.592, 2.651, 10.292], [-2.321, 6.584, 10.292], [-10.95, 1.078, 10.292], [-12.707, 7.336, 7.0], [-8.62, 4.976, 7.0], [-6.349, 8.91, 7.0], [-2.262, 6.55, 7.0], [-10.89, 1.043, 7.0], [-6.803, -1.316, 7.0], [-4.532, 2.617, 7.0], [-0.445, 0.257, 7.0], [-3.906, -0.367, 7.266], [-3.452, 9.859, 7.266], [-10.264, -1.94, 7.266], [-9.81, 8.286, 7.266], [-5.722, 5.926, 7.266], [-1.635, 3.566, 7.266], [-12.08, 4.353, 7.266], [-7.993, 1.993, 7.266]]}, "structure_after_dft": {"cell_A": [[-3.633, 12.586, 0.0], [-12.716, -3.146, 0.0], [0.0, 0.0, 26.713]], "symbols": ["Hf", "S", "S", "Hf", "S", "S", "Hf", "S", "S", "Hf", "S", "S", "Hf", "S", "S", "Hf", "S", "S", "Hf", "S", "S", "Hf", "S", "S", "Hf", "S", "S", "Hf", "S", "S", "Hf", "S", "S", "Hf", "S", "S", "Hf", "S", "S", "Hf", "S", "S", "Hf", "S", "S", "Bi", "Bi", "Bi", "Bi", "Bi", "Bi", "Bi", "Bi", "Bi", "Bi", "Bi", "Bi", "Bi", "Bi", "Bi", "Bi", "Bi", "Bi", "Bi", "Bi", "Bi", "Bi", "Bi", "Bi", "Bi", "Bi", "Bi", "Bi", "Bi", "Bi", "Bi", "Bi", "Bi", "Bi", "Bi", "Bi", "Bi", "Bi", "Bi", "Bi", "Bi", "Bi", "Bi", "Bi", "Bi", "Bi", "Bi", "Bi"], "positions_A": [[-18.179, 7.339, 18.297], [-18.181, 9.441, 19.718], [-16.372, 8.391, 16.83], [-19.995, 10.488, 18.274], [-19.987, 12.59, 19.69], [-18.178, 11.52, 16.808], [-21.814, 13.634, 18.263], [-21.793, 15.724, 19.699], [-20.004, 14.68, 16.788], [-14.548, 7.341, 18.263], [-14.541, 9.432, 19.703], [-12.725, 8.391, 16.812], [-16.365, 10.486, 18.286], [-16.372, 12.594, 19.694], [-14.549, 11.532, 16.826], [-18.183, 13.636, 18.244], [-18.176, 15.728, 19.676], [-16.358, 14.679, 16.792], [-19.999, 16.781, 18.249], [-19.98, 18.864, 19.699], [-18.182, 17.836, 16.789], [-10.914, 7.338, 18.275], [-10.912, 9.433, 19.707], [-9.086, 8.389, 16.829], [-12.728, 10.485, 18.274], [-12.732, 12.586, 19.7], [-10.907, 11.532, 16.822], [-14.549, 13.634, 18.271], [-14.559, 15.733, 19.695], [-12.728, 14.687, 16.826], [-16.367, 16.781, 18.244], [-16.363, 18.867, 19.69], [-14.532, 17.835, 16.809], [-7.278, 7.34, 18.297], [-7.278, 9.436, 19.726], [-5.477, 8.397, 16.83], [-9.094, 10.485, 18.287], [-9.091, 12.586, 19.707], [-7.275, 11.526, 16.829], [-10.911, 13.632, 18.274], [-10.906, 15.729, 19.703], [-9.096, 14.677, 16.812], [-12.73, 16.782, 18.287], [-12.733, 18.876, 19.718], [-10.92, 17.835, 16.83], [-6.177, 8.81, 13.509], [-2.088, 6.45, 13.512], [-12.545, 7.232, 13.507], [-8.443, 4.887, 13.502], [-4.361, 2.529, 13.507], [-0.279, 0.149, 13.502], [-10.721, 0.946, 13.494], [-6.643, -1.408, 13.504], [-10.139, -2.017, 13.442], [-9.688, 8.212, 13.459], [-3.781, -0.435, 13.459], [-3.318, 9.777, 13.443], [-11.952, 4.276, 13.453], [-7.864, 1.924, 13.442], [-5.585, 5.852, 13.442], [-1.504, 3.494, 13.453], [-2.947, 9.568, 10.328], [-11.576, 4.061, 10.328], [-9.306, 7.995, 10.328], [-5.218, 5.635, 10.328], [-1.131, 3.275, 10.328], [-9.76, -2.231, 10.328], [-7.489, 1.702, 10.328], [-3.402, -0.658, 10.328], [-6.862, -1.282, 10.356], [-6.408, 8.944, 10.356], [-0.504, 0.291, 10.356], [-12.766, 7.371, 10.356], [-8.679, 5.011, 10.356], [-4.592, 2.651, 10.356], [-2.321, 6.584, 10.356], [-10.95, 1.078, 10.356], [-12.707, 7.336, 7.203], [-8.62, 4.976, 7.203], [-6.349, 8.91, 7.203], [-2.262, 6.55, 7.203], [-10.89, 1.043, 7.203], [-6.803, -1.316, 7.203], [-4.532, 2.617, 7.203], [-0.445, 0.257, 7.203], [-3.906, -0.367, 7.183], [-3.452, 9.859, 7.183], [-10.264, -1.94, 7.183], [-9.81, 8.286, 7.183], [-5.722, 5.926, 7.183], [-1.635, 3.566, 7.183], [-12.08, 4.353, 7.183], [-7.993, 1.993, 7.183]]}}, {"contact_thickness": "8 planes", "contact_strains": [0.0049, -0.0142], "area_A2": 171.48, "weight": 0.5, "values": {"electron_barrier_eV": 0.223, "hole_barrier_eV": 1.83, "work_function_of_slab_underside_eV": 3.921, "vacuum_level_change_on_adding_sheet_eV": 1.156, "rigid_work_of_separation_J_per_m2": 0.343, "spacing_between_outer_planes_A": 3.18}, "largest_force_eV_per_A": 0.009, "structure_from_learned_potential": {"cell_A": [[-3.633, 12.586, 0.0], [-12.716, -3.146, 0.0], [0.0, 0.0, 29.835]], "symbols": ["Hf", "S", "S", "Hf", "S", "S", "Hf", "S", "S", "Hf", "S", "S", "Hf", "S", "S", "Hf", "S", "S", "Hf", "S", "S", "Hf", "S", "S", "Hf", "S", "S", "Hf", "S", "S", "Hf", "S", "S", "Hf", "S", "S", "Hf", "S", "S", "Hf", "S", "S", "Hf", "S", "S", "Bi", "Bi", "Bi", "Bi", "Bi", "Bi", "Bi", "Bi", "Bi", "Bi", "Bi", "Bi", "Bi", "Bi", "Bi", "Bi", "Bi", "Bi", "Bi", "Bi", "Bi", "Bi", "Bi", "Bi", "Bi", "Bi", "Bi", "Bi", "Bi", "Bi", "Bi", "Bi", "Bi", "Bi", "Bi", "Bi", "Bi", "Bi", "Bi", "Bi", "Bi", "Bi", "Bi", "Bi", "Bi", "Bi", "Bi", "Bi", "Bi", "Bi", "Bi", "Bi", "Bi", "Bi", "Bi", "Bi", "Bi", "Bi", "Bi", "Bi", "Bi", "Bi", "Bi", "Bi"], "positions_A": [[-25.433, 7.35, 21.402], [-25.442, 9.453, 22.818], [-23.613, 8.396, 19.957], [-27.255, 10.499, 21.382], [-27.261, 12.596, 22.806], [-25.428, 11.547, 19.944], [-29.068, 13.644, 21.365], [-29.068, 15.731, 22.811], [-27.239, 14.702, 19.933], [-21.798, 7.348, 21.415], [-21.798, 9.452, 22.831], [-19.983, 8.389, 19.964], [-23.616, 10.496, 21.402], [-23.614, 12.598, 22.819], [-21.799, 11.534, 19.944], [-25.437, 13.642, 21.396], [-25.435, 15.736, 22.827], [-23.618, 14.692, 19.951], [-27.251, 16.788, 21.401], [-27.253, 18.884, 22.83], [-25.426, 17.841, 19.964], [-18.162, 7.35, 21.412], [-18.163, 9.451, 22.827], [-16.353, 8.398, 19.951], [-19.982, 10.497, 21.402], [-19.974, 12.601, 22.811], [-18.171, 11.529, 19.932], [-21.796, 13.638, 21.388], [-21.784, 15.735, 22.816], [-19.989, 14.687, 19.918], [-23.614, 16.784, 21.413], [-23.61, 18.884, 22.835], [-21.806, 17.84, 19.956], [-14.528, 7.349, 21.388], [-14.535, 9.445, 22.819], [-12.709, 8.403, 19.944], [-16.351, 10.5, 21.396], [-16.357, 12.603, 22.806], [-14.534, 11.54, 19.943], [-18.168, 13.643, 21.365], [-18.16, 15.737, 22.796], [-16.347, 14.69, 19.913], [-19.976, 16.785, 21.378], [-19.971, 18.877, 22.815], [-18.167, 17.845, 19.918], [-6.141, 8.8, 16.629], [-2.026, 6.422, 16.622], [-12.495, 7.2, 16.628], [-8.392, 4.857, 16.621], [-4.303, 2.516, 16.628], [-0.218, 0.131, 16.622], [-10.66, 0.917, 16.612], [-6.576, -1.439, 16.632], [-10.031, -2.067, 16.651], [-9.593, 8.146, 16.659], [-3.672, -0.476, 16.659], [-3.234, 9.732, 16.643], [-11.85, 4.218, 16.651], [-7.765, 1.863, 16.651], [-5.5, 5.81, 16.643], [-1.4, 3.441, 16.652], [-2.947, 9.568, 13.617], [-11.576, 4.061, 13.617], [-9.306, 7.995, 13.617], [-5.218, 5.635, 13.617], [-1.131, 3.275, 13.617], [-9.76, -2.231, 13.617], [-7.489, 1.702, 13.617], [-3.402, -0.658, 13.617], [-6.862, -1.282, 13.588], [-6.408, 8.944, 13.588], [-0.504, 0.291, 13.588], [-12.766, 7.371, 13.588], [-8.679, 5.011, 13.588], [-4.592, 2.651, 13.588], [-2.321, 6.584, 13.588], [-10.95, 1.078, 13.588], [-12.707, 7.336, 10.044], [-8.62, 4.976, 10.044], [-6.349, 8.91, 10.044], [-2.262, 6.55, 10.044], [-10.89, 1.043, 10.044], [-6.803, -1.316, 10.044], [-4.532, 2.617, 10.044], [-0.445, 0.257, 10.044], [-3.906, -0.367, 10.074], [-3.452, 9.859, 10.074], [-10.264, -1.94, 10.074], [-9.81, 8.286, 10.074], [-5.722, 5.926, 10.074], [-1.635, 3.566, 10.074], [-12.08, 4.353, 10.074], [-7.993, 1.993, 10.074], [-9.75, 8.251, 7.051], [-5.663, 5.892, 7.051], [-3.392, 9.825, 7.051], [-12.021, 4.318, 7.051], [-7.934, 1.958, 7.051], [-3.846, -0.401, 7.051], [-1.576, 3.532, 7.051], [-10.204, -1.975, 7.051], [-0.949, 0.548, 7.0], [-13.211, 7.628, 7.0], [-7.307, -1.025, 7.0], [-6.853, 9.201, 7.0], [-2.766, 6.841, 7.0], [-11.395, 1.335, 7.0], [-9.124, 5.268, 7.0], [-5.036, 2.908, 7.0]]}, "structure_after_dft": {"cell_A": [[-3.633, 12.586, 0.0], [-12.716, -3.146, 0.0], [0.0, 0.0, 29.835]], "symbols": ["Hf", "S", "S", "Hf", "S", "S", "Hf", "S", "S", "Hf", "S", "S", "Hf", "S", "S", "Hf", "S", "S", "Hf", "S", "S", "Hf", "S", "S", "Hf", "S", "S", "Hf", "S", "S", "Hf", "S", "S", "Hf", "S", "S", "Hf", "S", "S", "Hf", "S", "S", "Hf", "S", "S", "Bi", "Bi", "Bi", "Bi", "Bi", "Bi", "Bi", "Bi", "Bi", "Bi", "Bi", "Bi", "Bi", "Bi", "Bi", "Bi", "Bi", "Bi", "Bi", "Bi", "Bi", "Bi", "Bi", "Bi", "Bi", "Bi", "Bi", "Bi", "Bi", "Bi", "Bi", "Bi", "Bi", "Bi", "Bi", "Bi", "Bi", "Bi", "Bi", "Bi", "Bi", "Bi", "Bi", "Bi", "Bi", "Bi", "Bi", "Bi", "Bi", "Bi", "Bi", "Bi", "Bi", "Bi", "Bi", "Bi", "Bi", "Bi", "Bi", "Bi", "Bi", "Bi", "Bi", "Bi"], "positions_A": [[-25.429, 7.351, 21.427], [-25.437, 9.451, 22.849], [-23.601, 8.391, 19.976], [-27.254, 10.5, 21.417], [-27.258, 12.594, 22.859], [-25.437, 11.556, 19.98], [-29.062, 13.643, 21.42], [-29.078, 15.734, 22.86], [-27.234, 14.711, 19.985], [-21.798, 7.35, 21.478], [-21.813, 9.463, 22.889], [-19.986, 8.387, 20.034], [-23.614, 10.494, 21.427], [-23.606, 12.595, 22.852], [-21.789, 11.533, 19.966], [-25.432, 13.646, 21.44], [-25.432, 15.734, 22.889], [-23.623, 14.706, 19.98], [-27.246, 16.791, 21.46], [-27.268, 18.892, 22.888], [-25.423, 17.848, 20.033], [-18.159, 7.345, 21.468], [-18.159, 9.451, 22.889], [-16.364, 8.4, 19.98], [-19.982, 10.494, 21.461], [-19.983, 12.609, 22.861], [-18.175, 11.524, 19.986], [-21.796, 13.638, 21.409], [-21.772, 15.731, 22.85], [-19.977, 14.682, 19.946], [-23.608, 16.787, 21.467], [-23.606, 18.882, 22.903], [-21.815, 17.848, 19.978], [-14.526, 7.351, 21.408], [-14.528, 9.44, 22.852], [-12.699, 8.397, 19.966], [-16.35, 10.495, 21.44], [-16.354, 12.603, 22.86], [-14.544, 11.544, 19.98], [-18.164, 13.64, 21.421], [-18.167, 15.742, 22.84], [-16.349, 14.692, 19.954], [-19.976, 16.786, 21.391], [-19.96, 18.869, 22.85], [-18.154, 17.839, 19.945], [-6.113, 8.773, 16.383], [-2.029, 6.415, 16.38], [-12.48, 7.181, 16.384], [-8.377, 4.831, 16.38], [-4.284, 2.496, 16.384], [-0.198, 0.119, 16.38], [-10.636, 0.896, 16.377], [-6.561, -1.457, 16.388], [-10.034, -2.075, 16.802], [-9.606, 8.149, 16.79], [-3.686, -0.476, 16.79], [-3.239, 9.735, 16.802], [-11.872, 4.213, 16.801], [-7.761, 1.86, 16.802], [-5.509, 5.803, 16.802], [-1.409, 3.455, 16.801], [-2.947, 9.568, 13.765], [-11.576, 4.061, 13.765], [-9.306, 7.995, 13.765], [-5.218, 5.635, 13.765], [-1.131, 3.275, 13.765], [-9.76, -2.231, 13.765], [-7.489, 1.702, 13.765], [-3.402, -0.658, 13.765], [-6.862, -1.282, 13.34], [-6.408, 8.944, 13.34], [-0.504, 0.291, 13.34], [-12.766, 7.371, 13.34], [-8.679, 5.011, 13.34], [-4.592, 2.651, 13.34], [-2.321, 6.584, 13.34], [-10.95, 1.078, 13.34], [-12.707, 7.336, 9.829], [-8.62, 4.976, 9.829], [-6.349, 8.91, 9.829], [-2.262, 6.55, 9.829], [-10.89, 1.043, 9.829], [-6.803, -1.316, 9.829], [-4.532, 2.617, 9.829], [-0.445, 0.257, 9.829], [-3.906, -0.367, 10.271], [-3.452, 9.859, 10.271], [-10.264, -1.94, 10.271], [-9.81, 8.286, 10.271], [-5.722, 5.926, 10.271], [-1.635, 3.566, 10.271], [-12.08, 4.353, 10.271], [-7.993, 1.993, 10.271], [-9.75, 8.251, 7.246], [-5.663, 5.892, 7.246], [-3.392, 9.825, 7.246], [-12.021, 4.318, 7.246], [-7.934, 1.958, 7.246], [-3.846, -0.401, 7.246], [-1.576, 3.532, 7.246], [-10.204, -1.975, 7.246], [-0.949, 0.548, 6.784], [-13.211, 7.628, 6.784], [-7.307, -1.025, 6.784], [-6.853, 9.201, 6.784], [-2.766, 6.841, 6.784], [-11.395, 1.335, 6.784], [-9.124, 5.268, 6.784], [-5.036, 2.908, 6.784]]}}], "notes_on_the_results": {"notes": ["in the first cell, the slab no longer has its crystal's structure, since two of its planes that were built 0.21 Å apart are now nearly level (0.03 Å apart)", "in the second cell, the slab no longer has its crystal's structure, since two of its planes that were built 0.21 Å apart have changed places, and lie 0.44 Å apart", "in the slab's own method the sheet's conduction edge lies at +0.08 eV from the Fermi level, so with 0.1 eV of smearing electrons enter that band and hold the Fermi level there; the electron barrier uses HSE06's edge with its spin–orbit shift, which lies at +0.19 eV from that one"]}, "run_times": ["starting structure from the learned potential PET-MAD, 2 runs (93 to 109 atoms): 58 to 71 s each on 16 vCPUs (AMD EPYC).", "r²SCAN+rVV10 relaxation in our DFT code (93 atoms): 1,704 s on 16 vCPUs (AMD EPYC).", "r²SCAN+rVV10 single point in our DFT code, 2 runs (93 to 109 atoms): 124 to 163 s each on 60 vCPUs (AMD EPYC).", "r²SCAN+rVV10 single points on the whole and its two parts in our DFT code (93 atoms): 349 s on 16 vCPUs (AMD EPYC).", "r²SCAN+rVV10 relaxation in our DFT code (109 atoms): 880 s on 60 vCPUs (AMD EPYC).", "r²SCAN+rVV10 single points on the whole and its two parts in our DFT code (109 atoms): 343 s on 60 vCPUs (Intel Xeon).", "single point in r²SCAN+rVV10, in our DFT code, 2 runs (48 to 64 atoms): 36 to 52 s each on 16 vCPUs (AMD EPYC, Intel Xeon)."]}